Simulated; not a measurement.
{"formula": "Sc2InIrO8", "space_group": "Cmmm", "property": "magnetic ordering temperature, exchange couplings and magnons", "method": {"name": "r²SCAN linear response, with a classical Monte Carlo", "program": "The DFT code and UppASD 6.0.2"}, "notes": ["These values belong to the calculated collinear order, which may well not be the real one, and another order would have others.", "The spins are turned slightly, with all the electrons free to relax, and the energy is mapped on E = −Σ J e·e over pairs of unit vectors, so a positive J favours parallel spins.", "The Curie–Weiss temperature is much rougher than an ordering temperature, and can have the wrong sign where couplings compete.", "A coupling's neighbours are the number of such pairs that an atom of its first site has, on average.", "An element's sites are numbered as they come in the structure.", "The values leave out spin–orbit coupling.", "The remaining notes are on the crystal's structure and ground state.", "Without a U, r²SCAN can turn an insulating oxide or halide with moments into a metal.", "The magnetic orders were compared without spin–orbit coupling, which is strong on Ir, and can change which is lowest.", "r²SCAN can give a metal moments that are too large, or that the real one lacks, and can choose the wrong order."], "caution": "Some of these results are doubtful; see the notes after them.", "values": {"curie_temperature_K": 78, "mean_field_temperature_K": 164, "curie_weiss_temperature_K": 164, "model_keeps_the_order": true, "magnon_bandwidth_meV": 109, "mean_spins_with_what_they_induce_μB": {"Ir": 2.0}, "chief_couplings": [{"pair": "Ir–Ir", "distance_Å": 4.74, "neighbours": 4, "J_meV": 12.2}, {"pair": "Ir–Ir", "distance_Å": 6.45, "neighbours": 2, "J_meV": 1.8}, {"pair": "Ir–Ir", "distance_Å": 6.79, "neighbours": 2, "J_meV": -1.2}, {"pair": "Ir–Ir", "distance_Å": 8.0, "neighbours": 8, "J_meV": -0.23}, {"pair": "Ir–Ir", "distance_Å": 9.48, "neighbours": 4, "J_meV": -1.5}]}, "structure": {"cell": {"a": 6.609, "b": 6.791, "c": 6.448}, "sites": [["Sc", "4k", 0, 0, 0.2452], ["In", "2b", 0.5, 0, 0], ["Ir", "2c", 0.5, 0, 0.5], ["O", "4g", 0.1928, 0, 0], ["O", "4h", 0.2137, 0, 0.5], ["O", "8n", 0, 0.3088, 0.2858]], "relaxed_in": "r²SCAN", "starting_structure": "a calculated one from the Alexandria database"}, "ground_state": {"method": "r²SCAN", "program": "dft", "energy_above_hull_meV_per_atom": 93, "magnetic_order": "ferromagnetic", "kind_of_order_is_decided_in_this_method": false}, "notes_on_the_results": {"notes": ["An oxide or a halide without a gap is often a false metal, whose couplings can be far from the real crystal's.", "In this calculation it is a metal. The moment on O3 (0.17 μB) counts as induced, and not as a spin. Induced moments are by Hirshfeld's partitioning.", "All of one atom's couplings add up to: Ir +42.5 meV. The model fades them out between 12 and 24 Å, and each sum is of the faded ones, though the chief couplings are given whole.", "In the model this order is stable against every small turn, so no spiral, canting or other order lies lower.", "The magnons are from linear spin-wave theory without anisotropy, and the stiffness D of ħω = Dq² is 40 meV Å², the geometric mean of three principal values that run from 15 to 85. That is an exchange stiffness A of 0.22 pJ/m. But the long waves depend too much on distant couplings for that to be given as a value. The higher magnons would be broadened by the electrons' spin flips.", "The response is on a k-mesh of 864 points, with a smearing of 0.1 eV.", "A metal's distant couplings converge slowly. In our test on 142 metals of up to 16 atoms, by the force theorem, a k-mesh 1.5 times as fine, with the couplings faded out by 36 Å, changed the mean-field temperature by a median 1%. It changed those stiffnesses and magnon speeds that we would give as values by a median 3%, and one in ten by over 14%, and it reversed the order's stability against small turns in 9 of the metals.", "The remaining notes are on the crystal's structure and ground state.", "The magnetic order is undecided, since the lowest states are too close to rank with confidence.", "Spin–orbit coupling takes the ground state's density of states at the Fermi level from 0.16 to 0.22 per eV per atom."]}, "run_times": {"this_property": ["r²SCAN single point (12 atoms, 96 k-points, spin-polarised, light settings): 12 s on 4 vCPUs (AMD EPYC).", "r²SCAN single point with exchange couplings (12 atoms, 864 k-points, spin-polarised): 7.6 min on 8 vCPUs (Intel Xeon).", "UppASD, classical Heisenberg Monte Carlo temperature scan with the model's ground state and spin waves (1 spin and 193 couplings per cell, supercells of some thousands of spins): 3.7 min on 2 vCPUs (AMD EPYC).", "Together these used 69 vCPU-minutes."]}}